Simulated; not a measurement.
{"formula": "C2H2BF3IN", "space_group": "P2_1/c", "property": "effective masses", "method": {"name": "r²SCAN+rVV10 without spin–orbit coupling or phonons, as the bare bands' conductivity masses, averaged over each edge's carriers at 300 K", "program": "The DFT code and BoltzTraP2 26.3.1"}, "notes": ["A carrier's mass is the harmonic mean over directions.", "The distance to the next band is the least at one k-point, among the states within 0.1 eV of the edge.", "Spin–orbit coupling on its heavy atoms can change the masses markedly.", "Values are capped at 50 mₑ. A heavier mass is only rough, and the interpolation's noise can make it far too light.", "Coordinates of k are in the reciprocal axes of the conventional cell.", "The remaining notes are on the crystal's structure and ground state.", "In a crystal of molecules, the gap in r²SCAN+rVV10 was typically 35 to 45% narrower than by G₀W₀ in our tests.", "With spin–orbit coupling a gap in r²SCAN+rVV10 is usually too narrow, so it needn't be nearer the real one than the gap without."], "values": {"electron_mass_mₑ": 6.2, "electron_masses_by_direction_mₑ": {"at 7° from [10−1]": 3.6, "at 23° from the normal to the ab plane": 8.3, "along b": 11}, "electron_density_of_states_mass_mₑ": 6.8, "effective_density_of_conduction_states_at_300_K_per_cm3": 4.4e+20, "conduction_bottom_at": "near k = (0.54, 0, −0.38)", "distance_to_the_next_conduction_band_eV": 0.0, "hole_mass_mₑ": 4.1, "hole_masses_by_direction_mₑ": {"along b": 1.6, "along c": 9.9, "normal to the bc plane": "over 50"}, "hole_density_of_states_mass_mₑ": 5.7, "effective_density_of_valence_states_at_300_K_per_cm3": 3.4e+20, "valence_top_at": "Γ", "distance_to_the_next_valence_band_eV": 0.0}, "structure": {"cell": {"a": 9.716, "b": 8.025, "c": 7.524, "beta": 109.97}, "sites": [["C", "4e", 0.1913, 0.028, 0.3917], ["C", "4e", 0.1902, 0.111, 0.2244], ["H", "4e", 0.1278, 0.0384, 0.1009], ["H", "4e", 0.1438, 0.2352, 0.2206], ["B", "4e", 0.1686, 0.631, 0.2019], ["N", "4e", 0.1904, 0.5376, 0.0266], ["I", "4e", 0.409, 0.1366, 0.2173], ["F", "4e", 0.0604, 0.7484, 0.1257], ["F", "4e", 0.1241, 0.5105, 0.3019], ["F", "4e", 0.2999, 0.7027, 0.3052]], "relaxed_in": "r²SCAN+rVV10", "starting_structure": "a measured one from the Crystallography Open Database"}, "ground_state": {"method": "r²SCAN+rVV10", "program": "dft", "energy_above_hull_meV_per_atom": 244, "magnetic_order": "none"}, "notes_on_the_results": {"notes": ["Holes, whose edge lies at Γ: 1.59 mₑ along b, 9.95 along c and 220 normal to the bc plane, with a harmonic mean of 4.09. Their density-of-states mass, with all bands and valleys, is 5.72 mₑ. At the edge's own wavevector, the next band lies 0.10 eV lower. Among the states within 0.1 eV of the edge, that vertical distance falls to zero.", "The remaining notes are on the crystal's structure and ground state.", "Its volume ends 7% smaller than in the measured structure from which it began. The calculation leaves out thermal and zero-point expansion."], "on_the_method": {"known_error": "We have no test on crystals of molecules or on bands as narrow as its electrons' and holes', whose masses depend strongly on the functional, and whose real carriers often hop as small polarons."}}, "run_times": {"this_property": ["r²SCAN+rVV10 single point with band energies, 6 runs (40 atoms, 3×3×3 k-mesh): from 16 s (bands at 1 k-point) to 91 s (bands at 320 k-points) on 16 vCPUs (Intel Xeon), summing to 5.2 min.", "BoltzTraP2, band interpolation and Boltzmann transport (40 atoms, 8 bands, 480 irreducible k-points): 4 s on 4 vCPUs (Intel Xeon).", "Together these used 84 vCPU-minutes."]}}